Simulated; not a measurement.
{"material": "amorphous Hf₃₉Al₂₆Ba₂₁Y₁₄ oxide", "family": "amorphous high-κ oxides", "design": {"base": "Hf", "second": "Al", "second_percent": 26, "third": "Y", "third_percent": 14, "fourth": "Ba", "fourth_percent": 21, "nitrogen": 0}, "nominal_atomic_percent": {"Al": 10.04, "Ba": 8.11, "Hf": 15.06, "O": 61.39, "Y": 5.41}, "method": "One cell of this glass, which learned potentials quenched from the melt and DFT then relaxed. One cell's values scatter about the glass's. Springs kept the hot anions from pairing. So fast a quench leaves more disorder than a real glass has, and the composition may really crystallise or unmix. VASP then calculated the cells in r²SCAN+rVV10 at one k-point, without spin. A cell counts as relaxed if no force is over 0.15 eV/Å. A learned potential proposes how the ions follow a strain or a field, and directions in which it slides are pinned. That can leave one cell's modulus a fifth too high. The moduli are Voigt's averages, an upper bound. Neighbours are counted within 1.32 times the cation's usual distance to its three nearest anions, and their means are over the cations. The mean bond length averages each kind of bond's median. The formation energy is from the elements' crystals and molecules, whose runs had their own cutoff and k-meshes, with no correction. The electrons' responses are plain r²SCAN's. The spectrum is of independent electrons on a finer mesh, with the empty bands raised by HSE06's shift. Tauc's line is fitted where α is 30,000 to 200,000 per cm, and no gap is given where it ends well below the cells' lowest transitions. The index is at 633 nm, from ε∞ in a finite field, with that spectrum's dispersion.", "check_against_measurements": {"summary": "Against measurements on dense films and bulk glasses of oxides and oxynitrides, this method's mean error, and its root-mean-square error in a change, were: density 1% low and 5% (45 cases); Young's modulus 18% low and 21% (29 cases); index 1% high and 3% (34 cases); dielectric constant κ 3% low and 37% (76 cases); Tauc gap 13% low and 23% (31 cases, and 1 with no value). Over amorphous materials of all sorts, they were 1% high and 2% for 50 bond lengths, and 1% high and 13% for 53 coordination numbers. No formation energy or thermal conductivity was compared.", "properties": {"density": {"bar": "met", "least_change_taken_as_resolved": "12%"}, "Young's modulus": {"bar": "missed, with an error in a change of 21% (23% among films), against a bar of 11% and 64% for predicting no change", "least_change_taken_as_resolved": "26%"}, "refractive index": {"bar": "missed, with an error in a change of 4.1% among films, against a bar of 3.5% and 19% for predicting no change", "least_change_taken_as_resolved": "7%"}, "dielectric constant κ": {"bar": "missed, with an error in a change of 37% (45% among films), against a bar of 15% and 90% for predicting no change", "least_change_taken_as_resolved": "57%"}, "Tauc gap": {"bar": "missed, with an error in a change of 23%, against a bar of 9% and 39% for predicting no change", "least_change_taken_as_resolved": "26%"}, "mean bond length": {"bar": "missed, with an error in a change of 2.7% among films, against a bar of 2% and 22% for predicting no change", "least_change_taken_as_resolved": "4%"}, "mean coordination number": {"bar": "missed, with an error in a change of 13% (15% among films), against a bar of 10% and 69% for predicting no change", "least_change_taken_as_resolved": "17%"}}}, "atoms_in_the_cell": {"Al": 11, "Ba": 8, "Hf": 15, "O": 62, "Y": 5}, "density_g_per_cm3": 6.362, "youngs_modulus_gpa": 101.12, "mean_coordination": 5.923, "mean_bond_length_angstrom": 2.243, "formation_energy_ev_per_atom": -3.547, "static_dielectric_constant": 16.152, "refractive_index": 1.889, "tauc_gap_ev": 5.691, "bulk_modulus_gpa": 89.899, "shear_modulus_gpa": 38.521, "electronic_dielectric_constant": 3.481, "hse06_gap_between_levels_at_gamma_ev": 5.17, "failures": [], "structure_from_the_learned_potential": {"cubic_cell_side_angstrom": 11.305, "positions_angstrom": {"Al": [[0.131, 6.897, 8.982], [5.317, 8.374, 1.178], [3.628, 3.538, 5.734], [7.024, 4.259, 0.495], [5.559, 3.448, 8.37], [4.924, 1.644, 3.445], [1.133, 2.404, 7.052], [4.378, 3.198, 10.991], [7.053, 1.37, 0.157], [4.781, 1.039, 6.686], [7.383, 1.391, 8.416]], "Ba": [[10.24, 10.404, 8.925], [7.982, 6.72, 2.862], [10.018, 4.006, 1.427], [10.028, 3.338, 9.054], [2.49, 9.098, 7.211], [5.928, 9.692, 9.213], [7.344, 3.758, 5.382], [0.517, 5.667, 5.03]], "Hf": [[4.607, 5.002, 2.944], [7.719, 0.527, 3.165], [8.741, 9.5, 0.827], [5.182, 6.539, 6.391], [8.606, 7.814, 6.75], [2.535, 5.887, 0.497], [8.783, 7.007, 10.365], [2.572, 5.385, 8.369], [8.13, 11.021, 6.288], [5.212, 6.161, 9.84], [5.052, 9.867, 4.319], [10.383, 2.242, 4.446], [2.697, 1.265, 9.206], [1.9, 2.831, 1.519], [10.507, 9.365, 4.433]], "O": [[4.65, 6.85, 0.406], [3.962, 7.146, 8.395], [4.926, 2.819, 6.721], [9.731, 4.067, 4.087], [2.605, 10.921, 10.248], [1.157, 4.668, 1.276], [4.321, 3.379, 4.11], [5.191, 5.093, 8.004], [5.86, 4.274, 10.487], [9.441, 9.98, 2.844], [5.39, 11.264, 2.746], [3.722, 4.086, 1.258], [6.62, 2.122, 3.485], [1.854, 10.535, 1.898], [0.307, 2.045, 0.606], [8.132, 5.568, 0.293], [7.503, 9.338, 7.247], [10.267, 5.712, 9.813], [9.618, 7.69, 0.808], [9.812, 9.832, 6.248], [10.957, 2.937, 6.332], [8.678, 1.229, 5.037], [3.036, 9.912, 4.557], [6.382, 4.724, 2.076], [3.672, 0.218, 7.729], [7.751, 0.09, 1.174], [2.335, 2.321, 5.768], [4.505, 2.393, 9.282], [2.876, 2.101, 11.149], [9.455, 1.587, 2.686], [10.615, 10.352, 0.229], [3.005, 6.18, 2.813], [7.099, 10.409, 4.599], [7.075, 0.634, 9.9], [5.532, 5.817, 4.568], [6.902, 7.043, 9.519], [0.956, 1.054, 8.169], [7.043, 8.473, 1.4], [4.735, 9.645, 0.186], [3.309, 1.587, 2.589], [8.39, 9.127, 10.238], [0.775, 8.195, 4.323], [7.273, 3.105, 8.202], [9.74, 7.557, 8.32], [4.53, 0.686, 4.993], [1.531, 6.193, 9.977], [0.073, 11.281, 4.34], [0.747, 8.598, 9.19], [8.915, 0.906, 7.78], [1.9, 7.734, 0.951], [6.4, 0.568, 7.17], [8.022, 2.834, 0.221], [1.91, 3.456, 8.251], [0.948, 6.28, 7.489], [3.261, 5.201, 6.219], [4.915, 8.454, 5.907], [3.505, 4.836, 10.174], [4.721, 8.531, 2.861], [9.454, 7.583, 4.923], [7.185, 6.441, 6.556], [5.41, 1.886, 0.544], [0.796, 2.313, 3.256]], "Y": [[1.297, 9.406, 11.136], [2.457, 8.382, 2.949], [2.188, 0.606, 4.217], [11.078, 0.347, 1.887], [3.903, 0.164, 0.906]]}}, "structure_relaxed_by_dft": {"cubic_cell_side_angstrom": 11.287, "positions_angstrom": {"Al": [[0.13, 6.884, 8.968], [5.302, 8.344, 1.192], [3.625, 3.537, 5.721], [7.01, 4.238, 0.482], [5.568, 3.461, 8.37], [4.92, 1.649, 3.431], [1.121, 2.409, 7.039], [4.361, 3.194, 10.96], [7.043, 1.356, 0.15], [4.777, 1.052, 6.672], [7.376, 1.386, 8.403]], "Ba": [[10.227, 10.381, 8.915], [7.952, 6.696, 2.878], [9.99, 4.003, 1.446], [10.02, 3.282, 9.105], [2.458, 9.071, 7.181], [5.89, 9.662, 9.196], [7.328, 3.756, 5.362], [0.507, 5.658, 4.996]], "Hf": [[4.593, 5.0, 2.931], [7.707, 0.517, 3.162], [8.734, 9.478, 0.831], [5.191, 6.533, 6.385], [8.614, 7.822, 6.735], [2.525, 5.882, 0.499], [8.772, 6.99, 10.36], [2.565, 5.381, 8.351], [8.111, 11.003, 6.285], [5.197, 6.157, 9.832], [5.045, 9.862, 4.323], [10.37, 2.22, 4.44], [2.691, 1.28, 9.17], [1.891, 2.834, 1.503], [10.496, 9.356, 4.429]], "O": [[4.631, 6.813, 0.439], [3.952, 7.126, 8.392], [4.923, 2.83, 6.712], [9.713, 4.064, 4.083], [2.617, 10.92, 10.227], [1.142, 4.669, 1.283], [4.315, 3.378, 4.096], [5.231, 5.106, 7.987], [5.851, 4.261, 10.451], [9.427, 9.98, 2.842], [5.381, 11.244, 2.737], [3.708, 4.076, 1.247], [6.617, 2.124, 3.465], [1.848, 10.533, 1.915], [0.289, 2.058, 0.572], [8.119, 5.546, 0.297], [7.493, 9.329, 7.26], [10.258, 5.699, 9.803], [9.604, 7.662, 0.832], [9.789, 9.799, 6.243], [10.931, 2.938, 6.316], [8.66, 1.219, 5.019], [3.034, 9.906, 4.56], [6.365, 4.705, 2.059], [3.653, 0.22, 7.691], [7.745, 0.082, 1.166], [2.325, 2.327, 5.754], [4.497, 2.395, 9.256], [2.859, 2.106, 11.115], [9.436, 1.593, 2.676], [10.608, 10.32, 0.231], [2.971, 6.16, 2.829], [7.09, 10.372, 4.595], [7.06, 0.611, 9.878], [5.522, 5.809, 4.556], [6.882, 7.046, 9.523], [0.934, 1.055, 8.155], [7.029, 8.449, 1.392], [4.677, 9.592, 0.192], [3.307, 1.595, 2.575], [8.382, 9.105, 10.223], [0.798, 8.206, 4.355], [7.276, 3.099, 8.193], [9.735, 7.546, 8.309], [4.536, 0.698, 4.977], [1.533, 6.191, 9.966], [0.053, 0.008, 4.362], [0.746, 8.585, 9.18], [8.91, 0.903, 7.767], [1.897, 7.727, 0.96], [6.392, 0.572, 7.151], [8.017, 2.818, 0.193], [1.917, 3.44, 8.244], [0.958, 6.283, 7.472], [3.271, 5.198, 6.223], [4.919, 8.457, 5.917], [3.5, 4.82, 10.154], [4.726, 8.502, 2.878], [9.46, 7.568, 4.9], [7.199, 6.446, 6.52], [5.402, 1.886, 0.536], [0.789, 2.301, 3.225]], "Y": [[1.325, 9.395, 11.114], [2.459, 8.37, 2.955], [2.185, 0.606, 4.201], [11.057, 0.358, 1.869], [3.894, 0.163, 0.898]]}}, "run_times": ["melt and quench on the learned potential PET-MAD-S 1.6 (with VASP's single points, to correct its pressure), 6 runs (96 to 101 atoms): 6,519 to 8,023 s each on 4 vCPUs (AMD EPYC).", "r²SCAN+rVV10 relaxation in VASP, 6 runs (96 to 101 atoms): 457 to 1,243 s each on 16 vCPUs (AMD EPYC, Intel Xeon).", "r²SCAN response to a field in VASP, 4 runs (96 to 101 atoms): 1,856 to 2,428 s each on 16 vCPUs (AMD EPYC).", "r²SCAN+rVV10 force constants in VASP, 4 runs (96 to 101 atoms): 488 to 931 s each on 16 vCPUs (AMD EPYC, Intel Xeon).", "r²SCAN+rVV10 elastic constants in VASP, 6 runs (96 to 101 atoms): 874 to 1,588 s each on 16 vCPUs (AMD EPYC).", "HSE06 levels in VASP, 4 runs (96 to 101 atoms): 303 to 387 s each on 16 vCPUs (AMD EPYC).", "r²SCAN optical spectrum in VASP, 4 runs (96 to 101 atoms): 730 to 919 s each on 16 vCPUs (AMD EPYC, Intel Xeon)."]}